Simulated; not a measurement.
{"formula": "Cs2PdBr3F", "space_group": "Amm2", "property": "spin–orbit splittings at the band edges", "method": {"name": "r²SCAN with spin–orbit coupling", "program": "dft", "known_error": "In our tests on 11 semiconductors with no atom heavier than tellurium, r²SCAN's split-off energies were typically 5% under the measured ones (in Carrier and Wei, arXiv:cond-mat/0403409), while its gaps are usually too narrow, and its spin splittings have had only one test against measurement (Sakano et al., arXiv:1205.3005)."}, "notes": ["The bands, and so the gap, were made self-consistent with spin–orbit coupling, with no atom moved.", "Coordinates of k are in the reciprocal axes of the conventional cell.", "The remaining notes are on the crystal's structure and ground state.", "In our tests on compounds of Rh, Ir, Pd, Pt or Au with oxygen or a halogen, the gap in r²SCAN+rVV10 was typically 30 to 50% narrower than HSE06's, which may itself be too wide."], "caution": "Some of these results are doubtful; see the notes after them.", "structure": {"cell": {"a": 4.457, "b": 9.48, "c": 11.312}, "sites": [["Cs", "4d", 0, 0.2067, 0], ["Pd", "2b", 0.5, 0, 0.2479], ["Br", "2b", 0.5, 0, 0.4604], ["Br", "4e", 0.5, 0.2593, 0.2454], ["F", "2b", 0.5, 0, 0.0679]], "relaxed_in": "r²SCAN+rVV10", "starting_structure": "a calculated one, made by putting other elements into a structure from the Materials Project or the Crystallography Open Database and relaxing it with the learned potential PET-OMat"}, "values": {"r²SCAN_gap_without_the_coupling_eV": 1.62, "r²SCAN_gap_with_the_coupling_eV": 1.53, "valence_top_at": "near k = (0, 0.08, 1)", "conduction_bottom_at": "zone-boundary point k = (0, 0, 1)", "valence_spin_splitting_meV": 11, "valence_spin_splitting_coefficient_α_eV_Å": 0.1, "conduction_spin_splitting_meV": 0, "conduction_spin_splitting_coefficient_α_eV_Å": "under 0.05"}, "ground_state": {"method": "r²SCAN+rVV10", "program": "dft", "energy_above_hull_meV_per_atom": 23, "magnetic_order": "none"}, "notes_on_the_results": {"notes": ["r²SCAN's gap with the coupling, 1.53 eV, is well under HSE06's with spin–orbit coupling, 2.72, which can make the spin splittings many times too large.", "Without the coupling, the valence edge at the zone-boundary point k = (0, 0, 1) has three levels within 242 meV. With it, the second pair of levels there lies 188 meV lower than the first, and the third 415 meV lower. The closest fit to one threefold level has a split-off energy of 271 meV. That doesn't count as a value, since the fit misses one of the levels by 26 meV.", "Without the coupling, the conduction edge isn't a threefold level that lies clear of the other bands, so it gets no split-off energy.", "Spins at the valence edge: the band's two branches lie 11 meV apart. The edge lies 0.055 Å⁻¹ from the zone-boundary point k = (0, 0, 1), where time reversal makes them meet, and 2.6 meV higher than the band there. Near that point they part by 2αk, with a linear coefficient α of 0.10 eV Å along [0 1 0] and next to nothing across it. The spins keep mostly to one axis, along [1 0 0]. Their component along it makes up 100% of their squared length, with each direction of k weighted by its splitting squared. Rashba's pattern makes up 53% of the spins' squared length, with the same weights.", "Spins at the conduction edge: the band's two branches lie within 1 meV of each other. Near the zone-boundary point k = (0, 0, 1) they have no splitting that is linear in k, or one with a coefficient under 0.05 eV Å. The fit gives about 0.025, which is too small to be resolved here."]}, "run_times": {"this_property": ["r²SCAN single point, 2 runs (7 atoms): 9 s (45 k-points) and 19 s (168 k-points) on 4 vCPUs (Intel Xeon).", "r²SCAN single point with band energies, 2 runs (7 atoms, 45 k-points): 10 s (bands at 16 k-points) and 19 s (bands at 72 k-points) on 4 vCPUs (Intel Xeon).", "r²SCAN+SOC single point with band energies (7 atoms, 45 k-points, with a search for the band edges over many further k-points): 48 s on 16 vCPUs (Intel Xeon).", "Together these used 17 vCPU-minutes."]}}